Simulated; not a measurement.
{"formula": "Pt2IrO6", "space_group": "C2/m", "property": "altermagnetism and spin splitting", "method": {"name": "r²SCAN+rVV10", "program": "dft", "known_error": "Its classing of a given order agreed with a second analysis for all 137 antiferromagnets in our tests, so it is as sure as the calculated order and structure."}, "notes": ["The values leave out spin–orbit coupling.", "The remaining notes are on the crystal's structure and ground state.", "Without a U, the gap in r²SCAN+rVV10 of a compound with moments on an open d shell can be several times too narrow.", "The magnetic orders were compared without spin–orbit coupling, which is strong on Ir, and can change which is lowest.", "r²SCAN+rVV10 can choose the wrong magnetic order, or give one to a crystal that really has none."], "structure": {"cell": {"a": 12.283, "b": 3.119, "c": 5.494, "beta": 91.63}, "sites": [["Pt", "4i", 0.3332, 0, 0.6662], ["Ir", "2a", 0, 0, 0], ["O", "4i", 0.1602, 0, 0.0993], ["O", "4i", 0.1722, 0, 0.5703], ["O", "4i", 0.492, 0, 0.7689]], "relaxed_in": "r²SCAN+rVV10", "starting_structure": "a calculated one from the Alexandria database"}, "values": {"is_altermagnet": false, "largest_spin_moment_within_a_sphere_μB": 0.38}, "ground_state": {"method": "r²SCAN+rVV10", "program": "dft", "energy_above_hull_meV_per_atom": 161, "magnetic_order": "antiferromagnetic"}, "notes_on_the_results": {"notes": ["In the calculated order, spins are opposed in all of the Ir–Ir pairs at 3.12 Å. The real crystal's pattern can be another.", "It isn't an altermagnet, since a translation takes one spin's atoms to the other's, which makes the two spins' bands the same at every k-point. None of the orders that were searched is one."]}}